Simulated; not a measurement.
{"formula": "Ni5SnO4(BO3)2", "space_group": "Pnma", "property": "band gap", "method": {"name": "HSE06, without phonons or spin–orbit coupling, but for the values that name the coupling", "program": "dft", "known_error": "In our tests on 44 magnetic insulators of 3d metals, HSE06 missed the measured gap, mostly an edge of absorption, by 0.7 eV on average, and was usually too wide."}, "notes": ["Whether the gap is direct is left open, since the calculated cell is nearly 2 copies of a smaller one, whose bands it folds together.", "Excitations within a partly filled d shell can absorb light far below this gap.", "That is with the moments along c, and is only an estimate, since a magnet's band edges may be other states in the two methods.", "The remaining notes are on the crystal's structure and ground state.", "r²SCAN+U can choose the wrong magnetic order, or give one to a crystal that really has none."], "structure": {"cell": {"a": 9.315, "b": 6.114, "c": 12.294}, "sites": [["Ni", "4a", 0, 0, 0], ["Ni", "4c", 0.0091, 0.25, 0.499], ["Ni", "4c", 0.2601, 0.25, 0.386], ["Ni", "8d", 0.0024, 0.5046, 0.7176], ["Sn", "4c", 0.2404, 0.25, 0.8838], ["B", "4c", 0.2272, 0.25, 0.1423], ["B", "4c", 0.2773, 0.25, 0.6365], ["O", "4c", 0.1301, 0.25, 0.6411], ["O", "4c", 0.1505, 0.25, 0.0439], ["O", "4c", 0.151, 0.25, 0.2377], ["O", "4c", 0.3531, 0.25, 0.5409], ["O", "4c", 0.3535, 0.25, 0.7347], ["O", "4c", 0.3752, 0.25, 0.1409], ["O", "8d", 0.1045, 0.0006, 0.8568], ["O", "8d", 0.1114, 0.5101, 0.4221]], "relaxed_in": "r²SCAN+U (U = 2.4 eV on Ni)", "starting_structure": "a measured one from the Crystallography Open Database"}, "values": {"band_gap_eV": 4.33, "gap_type": null, "least_direct_gap_eV": null, "band_gap_with_spin_orbit_eV": 4.33, "sizes_of_the_largest_moments_within_atomic_spheres_μB": {"Ni": 1.71, "O": 0.12}}, "ground_state": {"method": "r²SCAN+U", "program": "dft", "energy_above_hull_meV_per_atom": 0, "band_gap_eV": 3.28, "band_gap_with_spin_orbit_eV": 3.28, "magnetic_order": "antiferromagnetic"}, "notes_on_the_results": {"notes": ["Spin–orbit coupling doesn't change the gap in r²SCAN+U on this structure, and so is taken not to change HSE06's."]}, "run_times": {"this_property": ["HSE06 single point with band energies (72 atoms, 8 k-points, bands at 3 k-points, spin-polarised): 24 min on 32 vCPUs (AMD EPYC)."]}}